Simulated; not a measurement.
{"formula": "SrFeTeO6", "space_group": "C2", "property": "surface energy and band edges", "of": {"face": "(1 1 1)", "terminations": ["2 O, with Fe at 0.48 Å beneath it as cut", "2 O, with Te at 0.47 Å beneath it as cut"]}, "method": {"name": "r²SCAN on a slab, with HSE06 for the band edges that are marked so", "program": "dft", "known_error": "We haven't tested such a face's values against measurement."}, "notes": ["The slab was started in the crystal's magnetic order, and no other was tried at the face.", "The moments are sizes, for each element's outermost atoms, however deep those lie. Each is within a sphere whose radius is about 0.4 of its atom's shortest bond, so a change in that bond at the face changes the value by that alone.", "The cut breaks 5.5 Sr–O (2.55 Å), 2.8 Fe–O (1.88 Å) and 2.8 Te–O (1.89 Å) bonds per nm², for the two new faces together.", "The slab's two sides differ, so its energy and stress are their means, and any pair of numbers is in the order of the terminations.", "The slab's atoms weren't shaken in DFT, so any distortion that orders the orbitals at the face may have been missed. In our tests with a U on six faces whose ions have a choice of orbitals, shaking lowered two surface energies, by 12 and 23%.", "The slab is bare and stoichiometric. A learned potential (PET-OMat) chose its cut and starting positions, from which r²SCAN relaxed it, with its middle held. A reconstruction may have been missed.", "The values leave out spin–orbit coupling.", "The remaining notes are on the crystal's structure and ground state.", "r²SCAN can choose the wrong magnetic order, or give one to a crystal that really has none."], "caution": "Some of these results are doubtful; see the notes after them.", "structure": {"cell": {"a": 5.256, "b": 8.669, "c": 5.403, "beta": 91.94}, "sites": [["Sr", "2a", 0, 0, 0], ["Fe", "2b", 0, 0.6732, 0.5], ["Te", "2b", 0, 0.3341, 0.5], ["O", "4c", 0.1165, 0.5109, 0.6976], ["O", "4c", 0.1808, 0.1992, 0.7161], ["O", "4c", 0.1906, 0.8176, 0.6874]], "relaxed_in": "r²SCAN", "starting_structure": "a calculated one from the Open Quantum Materials Database", "slab": {"atoms": 108, "thickness_A": 20.4, "surface_cell": {"a": 7.47, "b": 10.14, "gamma": 107.5}}}, "values": {"mean_surface_energy_J_per_m2": 0.81, "ionisation_energy_eV": null, "electron_affinity_eV": null, "mean_tensile_surface_stress_averaged_over_directions_N_per_m": 1.1, "outer_atoms_move_out_from_slab_middle_A": [{"O": -0.06}, {"O": {"least": -0.01, "greatest": 0.17}}], "moment_within_spheres_of_topmost_atoms_μB": [{"Fe": {"least": 2.04, "greatest": 2.78}}, {"Fe": {"least": 3.04, "greatest": 3.87}}], "their_moment_within_spheres_in_the_crystal_μB": [{"Fe": 3.12}, {"Fe": 3.12}]}, "ground_state": {"method": "r²SCAN", "program": "dft", "energy_above_hull_meV_per_atom": 0, "magnetic_order": "antiferromagnetic"}, "notes_on_the_results": {"notes": ["Once relaxed, the slab seems to have an electric field inside, which tilts its levels from one face to the other. So its levels are unreliable, and aren't given as values.", "The slab has a gap of at most 0.3 eV. That may be because its faces have states of their own or charge passes between them, but also because its d or f electrons have filled other orbitals than in the crystal, so all its values are doubtful.", "In r²SCAN+U (U = 2.5 eV on Fe) the crystal has a gap of 0.49 eV. Here it's relaxed and cut without the U, which our slabs keep only for closed shells, or for magnets with a clear gap. The slab's d or f electrons may still have settled in other orbitals than the crystal's, which isn't checked directly.", "Another cut of this face gives 0.85 J/m², as the mean of its two sides.", "The remaining notes are on the crystal's structure and ground state.", "Without a U, the gap in r²SCAN of a compound with moments on an open d shell can be several times too narrow."]}, "run_times": {"this_property": ["The learned potential PET-OMat, first guess at the structure, which DFT may not use (18 atoms): 10 s on 4 vCPUs (AMD EPYC).", "The learned potential PET-OMat, screening and relaxations of candidate slabs, 6 runs: from 86 s (at most 96 atoms, 1 face) to 9.0 min (at most 96 atoms, 13 faces) on 16 vCPUs (AMD EPYC), summing to 23 min.", "r²SCAN single point, 36 runs (spin-polarised): from 23 s (18 atoms, 144 k-points) to 45 min (108 atoms, 48 k-points, cell with vacuum) on 16 vCPUs, summing to 3.6 h.", "r²SCAN single point, 2 runs (18 atoms, 120 k-points, spin-polarised): 55 to 73 s each on 4 vCPUs (Intel Xeon 6975P-C).", "r²SCAN single point, 2 runs (spin-polarised): 3 s (18 atoms, 120 k-points) and 6 s (72 atoms, 12 k-points, cell with vacuum) on one H100 GPU.", "r²SCAN relaxation in a fixed cell, 9 runs (spin-polarised, cell with vacuum): from 82 s (72 atoms, 9 k-points, 5 steps) to 6.8 min (54 atoms, 56 k-points, 8 steps) on 16 vCPUs (AMD EPYC), summing to 41 min.", "r²SCAN single point with band energies, 4 runs (spin-polarised): from 19 s (18 atoms, 72 k-points, bands at 1 k-point) to 6.4 min (108 atoms, 12 k-points, bands at 17 k-points, cell with vacuum) on 16 vCPUs, summing to 18 min.", "r²SCAN single point with band energies (18 atoms, 32 k-points, bands at 1 k-point, spin-polarised): 23 s on 4 vCPUs (Intel Xeon).", "HSE06 single point with band energies (18 atoms, 32 k-points, bands at 3 k-points, spin-polarised): 63 s on 16 vCPUs (Intel Xeon).", "HSE06 single point, 3 runs (72 atoms, spin-polarised, cell with vacuum): from 4.1 min (4 k-points) to 16 min (6 k-points) on 16 vCPUs, summing to 27 min.", "HSE06 single point (36 atoms, 16 k-points, spin-polarised, cell with vacuum): 2.4 h on 16 vCPUs (AMD EPYC).", "Together these used 126 vCPU-hours and 9 s of an H100.", "These runs were for 9 cuts of its faces together."]}}